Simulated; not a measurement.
{"formula": "ScCu2Si2", "space_group": "I4/mmm", "property": "core-level shift in X-ray photoemission", "of": {"line": "Sc 2p", "reference": "scandium, in space group 194"}, "method": {"name": "r²SCAN without spin–orbit coupling, with a core electron lifted to the Fermi level on one atom in a supercell of 45 atoms, and the valence electrons relaxed (ΔSCF). Our own script subtracts the reference crystal's result", "program": "VASP 6.6.1", "known_error": "In our tests on 43 lines of metals it missed the measured shifts by 0.3 eV on average, and Pd's and Pt's in intermetallics were about 0.6 too high."}, "notes": ["A positive shift is a higher binding energy than the reference's. The initial-state part is from the level's depth in the ground state, and the screening part is positive where the hole is screened less well than in the reference. Satellites, vibrations and surfaces are left out.", "The level's depth is from the crystal's own cell, and the screening part from two runs of the supercell with the same settings, with the hole and without. There the hole's atom is a species of its own, and the others may have softer PAW files.", "The reference was calculated at its measured structure."], "structure": {"cell": {"a": 3.803, "c": 10.018}, "sites": [["Sc", "2a", 0, 0, 0], ["Cu", "4d", 0, 0.5, 0.25], ["Si", "4e", 0, 0, 0.3864]], "relaxed_in": "r²SCAN", "starting_structure": "a calculated one from the Materials Project"}, "values": {"binding_energy_from_the_fermi_level_eV": 399.01, "binding_energy_shift_eV": 0.71, "initial_state_part_eV": 0.56, "screening_part_eV": 0.15, "counted_from": "the Fermi level", "reference_counted_from": "the Fermi level"}, "ground_state": {"method": "r²SCAN", "program": "our DFT code", "energy_above_hull_meV_per_atom": 0, "magnetic_order": "none"}, "run_times": {"this_property": ["VASP, r²SCAN ground state with its core levels, 2 runs: 26 s (2 atoms, 5,200 k-points) and 36 s (5 atoms, 1,200 k-points) on 16 vCPUs (AMD EPYC).", "VASP, r²SCAN ΔSCF core-level binding energy from a ground state and a core-hole run, 2 runs: 11 min (36 atoms, 48 k-points) and 12 min (45 atoms, 32 k-points) on 16 vCPUs.", "Together these used 6.5 vCPU-hours.", "Its runs, timed or not, include those on its reference."]}}